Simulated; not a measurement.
{"formula": "Bi3O4Cl", "space_group": "C2/c", "property": "relaxed structure and ground state", "method": {"name": "r²SCAN", "program": "dft", "spin_orbit_shift_from": {"band gap": "r²SCAN+SOC", "formation energy": "r²SCAN+SOC"}, "in_general": "The crystal is relaxed with density functional theory in a plane-wave PAW code, using r²SCAN, a meta-GGA functional, with spin. DFT starts from a learned potential's guess (PET-MAD or PET-OMat) where that lies near the starting structure, and from the starting structure too where the guess goes far. A few collinear magnetic orders are tried wherever a moment survives, and the relaxation keeps the starting symmetry unless such an order lowers it. All this is at 0 K, for perfectly ordered crystals, without zero-point energy, spin–orbit coupling, a Hubbard U or long-range dispersion forces."}, "structure": {"cell": {"a": 19.452, "b": 5.692, "c": 5.73, "beta": 105.69}, "sites": [["Bi", "4e", 0, 0.704, 0.25], ["Bi", "8f", 0.1455, 0.2051, 0.4365], ["O", "8f", 0.0648, 0.4312, 0.4829], ["O", "8f", 0.0927, 0.039, 0.1082], ["Cl", "4c", 0.25, 0.25, 0]], "relaxed_in": "r²SCAN", "starting_structure": "a measured one from the Crystallography Open Database", "before_relaxation": {"space_group": "C2/c", "cell": {"a": 19.281, "b": 5.648, "c": 5.695, "beta": 105.65}, "sites": [["Bi", "4e", 0, 0.7075, 0.25], ["Bi", "8f", 0.1466, 0.2078, 0.4332], ["O", "8f", 0.0651, 0.4337, 0.4794], ["O", "8f", 0.0931, 0.0381, 0.1074], ["Cl", "4c", 0.25, 0.25, 0]]}}, "values": {"volume_Å3_per_atom": 19.09, "density_g_per_cm3": 7.9, "formation_energy_eV_per_atom": -1.351, "cohesive_energy_eV_per_atom": 3.79, "band_gap_eV": 3.0, "least_direct_gap_eV": 3.08, "formation_energy_with_spin_orbit_eV_per_atom": -1.19, "band_gap_with_spin_orbit_eV": 2.75, "magnetic_order": "none"}, "measured": ["Measured at an unlisted temperature: a = 19.281 Å, b = 5.648 Å, c = 5.695 Å and β = 105.65° (Zeitschrift für Kristallographie - New Crystal Structures 213, 695, 1998; COD 8101670). The relaxed volume is 2.3% larger. In the measured cell, the relaxed fractional coordinates put every atom within 0.04 Å of its measured place."], "notes_on_the_results": {"notes": ["Relaxed Bi₃O₄Cl: space group C2/c, 16 atoms in the primitive cell, 19.09 Å³ per atom, 7.90 g/cm³", "Neighbours: Bi1 has 8 O (4 at 2.21 to 2.36 and 4 at 2.76 to 2.89 Å). Bi2 has 3 O (1 at 2.10, 1 at 2.11 and 1 at 2.12 Å) and 4 Cl at 3.25 to 3.67 Å [BiO₃ trigonal pyramid; 1 more O at 3.36 Å]. O1 has 3 Bi (1 at 2.10, 1 at 2.21 and 1 at 2.36 Å). O2 has 4 Bi (2 at 2.11 to 2.12 and 2 at 2.76 to 2.89 Å, the nearest two 122° apart). Cl has 8 Bi at 3.25 to 3.67 Å. The shortest Bi–Bi distance is 3.69 Å.", "Formation energy: −1.351 eV per atom, from rhombohedral Bi (space group R-3m), O₂ molecules and Cl₂ molecules.", "Magnetism: no moments survive from a start with parallel spins.", "Band gap (r²SCAN): 3.00 eV, indirect, from the zone-boundary point k = (0.5, 0.5, 0) to the zone-boundary point k = (1, 0, 0). The least direct gap is 3.08 eV, at the zone-boundary point k = (1, 0, 0). Here k is in the reciprocal axes of the conventional cell.", "Band gap in r²SCAN, with spin–orbit coupling: 2.75 eV, against 3.00 eV without it. With it the least direct gap is 2.80 eV.", "In r²SCAN the coupling raises the formation energy by 0.161 eV per atom, to −1.190."]}, "run_times": {"this_calculation": ["r²SCAN single point, 2 runs (16 atoms): 6 s (20 k-points) and 10 s (36 k-points, spin-polarised) on 4 vCPUs.", "r²SCAN relaxation, 2 runs (16 atoms): 17 s (128 k-points, 2 steps) and 24 s (36 k-points, 8 steps) on 4 vCPUs (Intel Xeon 6975P-C).", "r²SCAN single point with band energies, 3 runs (16 atoms, 36 k-points): from 11 s (bands at 15 k-points) to 20 s (bands at 85 k-points) on 4 vCPUs, summing to 47 s.", "r²SCAN+SOC single point with band energies (16 atoms, 20 k-points, bands at 11 k-points): 32 s on 4 vCPUs (Intel Xeon 6975P-C).", "r²SCAN+SOC single point with band energies (16 atoms, 20 k-points, with a search for the band edges over many further k-points): 3 s on one H100 GPU.", "Together these used 9.1 vCPU-minutes and 3 s of an H100."]}}